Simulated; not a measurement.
{"material": "amorphous Tb₀.₇B₀.₃O₁.₅ on GaN", "family": "amorphous insulators on GaN and silicon carbide", "design": {"channel": "GaN", "host": "Tb", "guest": "B", "share": 0.3, "nitrogen": 0}, "what": "band alignment of amorphous Tb₀.₇B₀.₃O₁.₅ on GaN(0001)", "method": "The line-up is the mean of 10 stacks in r²SCAN, and the insulator's edges are the median of 6 vibrating cells in dielectric-dependent PBE0. All were quenched with the learned potential PET-MAD. The channel's edges are HSE06's, with spin–orbit coupling. The code is our DFT code, but for the channel's lattice and spin–orbit shift and the permittivity, which are VASP's. The interfaces are abrupt, with no interlayer. A stack has a gap if r²SCAN gives it over 0.3 eV at its one k-point. The others are averaged in, and the barriers are unsound if they are the majority. The optical permittivity is from r²SCAN in VASP.", "check_against_measurements": {"summary": "Barriers for holes were compared with 18 photoemission values from three groups, mostly of simple oxides on GaN. A change of insulator within one group's values was 0.63 eV off, against 1.03 eV for predicting no change, but among the metal oxides alone it was hardly better than predicting no change. Barriers for electrons failed the same check (1.6 eV off, no better than no change), and oxynitrides, the interface's own dipole and the other properties are unchecked.", "properties": {"barrier for holes": {"bar": "missed, with an error in a change of 0.63 eV, where 0.5 was allowed and predicting no change gives 1.03", "least_change_taken_as_resolved": "0.65 eV"}}, "failed": {"barrier for electrons": "an error in a change of 1.63 eV, against a bar of 0.50 and 1.60 for predicting no change"}}, "known_limit": "Against 12 measured cases on GaN and SiC, ten of this method's conduction edges were within about 0.8 eV, as often high as low. MgO's was about 3 eV too low, and that of an oxide of Al and Ti 1.5 eV too high. So a change in the barrier for electrons between insulators was no better than predicting none. Where our DFT code holds a lanthanide's 4f shell in the core, it uses pslibrary's PAW files with an added f projector. That projector was set by agreement with VASP, so a repeat in VASP isn't wholly independent.", "caveats": ["The learned potential treated Tb as Y. DFT has Tb with its 4f shell in the core, so the edges leave out any 4f levels.", "By our own rule, a cell is partly crystallised if its cations' strongest Bragg peak is over half a perfect crystal's. Glassy ones have 0.15 to 0.4 of it, and some lie between.", "The hybrid's gaps of these glasses can miss those of real films by about 2 eV either way. Silica's is 9.9 eV against a measured 8.9 (Afanas'ev and Stesmans, 2000), and MgO's barriers on GaN are 2.3 eV for holes and 0.1 for electrons, against a measured 1.2 and 2.8 (Supardan and colleagues, 2019)."], "percent_of_stacks_with_a_gap": 100.0, "channel_gap_ev": 3.154, "values": {"electron_barrier_ev": 1.952, "hole_barrier_ev": 1.231, "insulator_gap_ev": 6.337, "density_g_cm3": 6.713, "optical_permittivity": 3.435}, "standard_errors_of_sampling": {"electron_barrier_ev": 0.148, "hole_barrier_ev": 0.137, "insulator_gap_ev": 0.078, "density_g_cm3": 0.079, "optical_permittivity": 0.031}, "partly_crystallised_but_counted_with_the_rest": {"stacks": "0 of 10", "cells_of_the_glass": "0 of 6"}, "definitions": "The barrier for holes is the channel's valence edge less the insulator's, and that for electrons is the insulator's conduction edge less the channel's. By our own rule, the glass's valence edge passes over one filled level for every 20 anions, which in oxides usually puts it 0.2 to 0.7 eV under the highest, and with nitrogen can put it further. Its conduction edge passes over up to as many empty levels that are spread over fewer than ten atoms.", "run_times": ["r²SCAN and HSE06 on the channel's crystal in our DFT code (4 atoms): 11 s on 16 vCPUs (Intel Xeon).", "melt, quench and vibrations of the glass with PET-MAD, 6 runs (100 atoms): 920 to 1,463 s each on 4 vCPUs (AMD EPYC, Intel Xeon).", "r²SCAN relaxation of the glass in our DFT code, 6 runs (100 atoms): 214 to 857 s each on 16 vCPUs (Intel Xeon).", "levels of the glass in our DFT code, once with HSE06 and twice with dielectric-dependent PBE0, 6 runs (100 atoms): 254 to 576 s each on 16 vCPUs (Intel Xeon).", "melt and quench of the insulator on the channel with PET-MAD, 10 runs (287 atoms): 824 to 1,952 s each on 16 vCPUs (AMD EPYC, Intel Xeon).", "r²SCAN relaxation of the stack in our DFT code, 10 runs (377 atoms): 427 to 1,241 s each on 16 vCPUs (Intel Xeon)."]}